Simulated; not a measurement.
{"material": "amorphous Hf₆₀Sc₂₃La₁₇ oxide", "family": "amorphous high-κ oxides", "design": {"base": "Hf", "second": "Sc", "second_percent": 23, "third": "La", "third_percent": 17, "fourth": null, "fourth_percent": 0, "nitrogen": 0}, "nominal_atomic_percent": {"Hf": 21.43, "La": 6.07, "O": 64.29, "Sc": 8.21}, "method": "One cell of this glass, which learned potentials quenched from the melt and DFT then relaxed. One cell's values scatter about the glass's. Springs kept the hot anions from pairing. So fast a quench leaves more disorder than a real glass has, and the composition may really crystallise or unmix. VASP then calculated the cells in r²SCAN+rVV10 at one k-point, without spin. A cell counts as relaxed if no force is over 0.15 eV/Å. A learned potential proposes how the ions follow a strain or a field, and directions in which it slides are pinned. That can leave one cell's modulus a fifth too high. The moduli are Voigt's averages, an upper bound. Neighbours are counted within 1.32 times the cation's usual distance to its three nearest anions, and their means are over the cations. The mean bond length averages each kind of bond's median. The formation energy is from the elements' crystals and molecules, whose runs had their own cutoff and k-meshes, with no correction. The electrons' responses are plain r²SCAN's. The spectrum is of independent electrons on a finer mesh, with the empty bands raised by HSE06's shift. Tauc's line is fitted where α is 30,000 to 200,000 per cm, and no gap is given where it ends well below the cells' lowest transitions. The index is at 633 nm, from ε∞ in a finite field, with that spectrum's dispersion.", "check_against_measurements": {"summary": "Against measurements on dense films and bulk glasses of oxides and oxynitrides, this method's mean error, and its root-mean-square error in a change, were: density 1% low and 5% (45 cases); Young's modulus 18% low and 21% (29 cases); index 1% high and 3% (34 cases); dielectric constant κ 3% low and 37% (76 cases); Tauc gap 13% low and 23% (31 cases, and 1 with no value). Over amorphous materials of all sorts, they were 1% high and 2% for 50 bond lengths, and 1% high and 13% for 53 coordination numbers. No formation energy or thermal conductivity was compared.", "properties": {"density": {"bar": "met", "least_change_taken_as_resolved": "12%"}, "Young's modulus": {"bar": "missed, with an error in a change of 21% (23% among films), against a bar of 11% and 64% for predicting no change", "least_change_taken_as_resolved": "26%"}, "refractive index": {"bar": "missed, with an error in a change of 4.1% among films, against a bar of 3.5% and 19% for predicting no change", "least_change_taken_as_resolved": "7%"}, "dielectric constant κ": {"bar": "missed, with an error in a change of 37% (45% among films), against a bar of 15% and 90% for predicting no change", "least_change_taken_as_resolved": "57%"}, "Tauc gap": {"bar": "missed, with an error in a change of 23%, against a bar of 9% and 39% for predicting no change", "least_change_taken_as_resolved": "26%"}, "mean bond length": {"bar": "missed, with an error in a change of 2.7% among films, against a bar of 2% and 22% for predicting no change", "least_change_taken_as_resolved": "4%"}, "mean coordination number": {"bar": "missed, with an error in a change of 13% (15% among films), against a bar of 10% and 69% for predicting no change", "least_change_taken_as_resolved": "17%"}}}, "atoms_in_the_cell": {"Hf": 21, "La": 6, "O": 63, "Sc": 8}, "density_g_per_cm3": 7.686, "youngs_modulus_gpa": 93.923, "mean_coordination": 6.143, "mean_bond_length_angstrom": 2.178, "formation_energy_ev_per_atom": -3.76, "static_dielectric_constant": 22.292, "refractive_index": 2.077, "tauc_gap_ev": 5.514, "bulk_modulus_gpa": 85.467, "shear_modulus_gpa": 35.662, "electronic_dielectric_constant": 4.19, "hse06_gap_between_levels_at_gamma_ev": 5.436, "failures": [], "structure_from_the_learned_potential": {"cubic_cell_side_angstrom": 10.9, "positions_angstrom": {"Hf": [[8.806, 4.476, 3.123], [10.052, 10.805, 5.001], [4.28, 5.244, 10.328], [2.727, 7.908, 8.8], [4.976, 7.054, 5.93], [1.939, 10.657, 7.19], [2.302, 4.847, 7.143], [5.557, 2.742, 0.294], [9.068, 3.417, 0.15], [1.911, 8.011, 4.958], [1.654, 10.757, 2.808], [5.092, 8.823, 3.22], [3.764, 5.077, 2.867], [5.59, 3.757, 5.542], [8.042, 4.875, 7.8], [4.634, 1.431, 3.506], [6.511, 7.497, 8.629], [10.015, 6.91, 10.408], [8.27, 9.929, 8.082], [10.633, 7.713, 7.423], [2.375, 7.599, 1.645]], "La": [[5.344, 10.584, 6.408], [0.0, 10.715, 10.496], [6.743, 6.66, 1.303], [4.648, 10.135, 10.773], [7.85, 0.031, 2.283], [1.383, 3.604, 0.473]], "O": [[8.989, 9.238, 3.94], [5.088, 1.171, 1.528], [6.634, 9.388, 9.315], [5.838, 4.056, 9.634], [4.78, 3.38, 3.555], [9.633, 3.909, 6.928], [1.694, 3.202, 8.305], [1.622, 8.582, 7.113], [5.397, 1.78, 5.371], [0.546, 5.834, 7.462], [0.148, 0.977, 3.544], [8.0, 6.176, 9.367], [3.125, 9.941, 8.729], [2.733, 1.233, 3.816], [4.556, 7.047, 2.277], [9.067, 6.373, 3.606], [6.265, 9.206, 1.602], [10.116, 1.357, 6.383], [4.125, 3.818, 7.055], [2.99, 5.835, 8.922], [8.819, 0.491, 9.273], [9.622, 9.393, 6.552], [7.034, 3.231, 7.011], [8.447, 0.988, 4.321], [10.058, 3.628, 4.45], [0.452, 7.314, 1.039], [2.387, 6.607, 3.496], [10.652, 2.211, 10.35], [4.634, 7.866, 7.836], [3.538, 3.196, 10.444], [6.379, 7.667, 4.396], [3.422, 1.017, 7.019], [6.327, 5.906, 7.061], [2.961, 6.591, 6.194], [9.289, 8.354, 8.94], [1.443, 4.151, 5.472], [8.792, 7.565, 0.924], [5.456, 6.887, 10.263], [7.024, 8.592, 6.819], [3.078, 8.307, 10.752], [1.702, 0.528, 0.983], [3.993, 8.749, 5.086], [5.748, 10.626, 3.91], [0.668, 0.546, 8.372], [7.417, 3.886, 4.45], [5.297, 1.373, 9.508], [0.103, 7.31, 5.331], [10.349, 4.975, 10.492], [7.249, 0.569, 7.209], [2.173, 3.776, 2.681], [1.087, 8.774, 3.042], [7.479, 2.049, 0.309], [9.832, 10.048, 1.527], [5.116, 4.564, 1.273], [4.771, 5.472, 4.709], [10.151, 3.398, 1.89], [1.27, 10.161, 5.23], [3.405, 9.534, 2.294], [7.88, 4.609, 1.342], [8.99, 6.461, 6.675], [8.633, 3.301, 9.055], [2.801, 5.665, 0.9], [0.712, 7.739, 9.311]], "Sc": [[7.253, 1.839, 8.809], [10.549, 5.248, 5.679], [8.266, 7.811, 5.204], [1.016, 2.846, 3.966], [8.572, 2.524, 5.652], [10.026, 8.193, 2.424], [3.7, 2.436, 8.453], [10.652, 2.421, 8.222]]}}, "structure_relaxed_by_dft": {"cubic_cell_side_angstrom": 10.873, "positions_angstrom": {"Hf": [[8.781, 4.457, 3.13], [10.02, 10.779, 4.964], [4.287, 5.229, 10.288], [2.722, 7.893, 8.755], [4.961, 7.031, 5.917], [1.916, 10.623, 7.14], [2.286, 4.834, 7.131], [5.561, 2.741, 0.311], [9.059, 3.396, 0.169], [1.898, 7.975, 4.94], [1.657, 10.725, 2.785], [5.085, 8.801, 3.218], [3.756, 5.056, 2.862], [5.566, 3.743, 5.539], [8.005, 4.859, 7.82], [4.628, 1.42, 3.521], [6.504, 7.5, 8.608], [9.986, 6.901, 10.377], [8.259, 9.923, 8.042], [10.593, 7.694, 7.398], [2.384, 7.58, 1.636]], "La": [[5.319, 10.54, 6.427], [0.012, 10.669, 10.462], [6.729, 6.639, 1.284], [4.622, 10.109, 10.751], [7.815, 0.04, 2.25], [1.391, 3.631, 0.445]], "O": [[8.971, 9.216, 3.929], [5.116, 1.165, 1.545], [6.601, 9.409, 9.263], [5.9, 4.061, 9.635], [4.78, 3.366, 3.549], [9.592, 3.893, 6.93], [1.674, 3.196, 8.305], [1.611, 8.555, 7.075], [5.381, 1.771, 5.382], [0.535, 5.82, 7.457], [0.139, 0.972, 3.508], [7.984, 6.172, 9.383], [3.137, 9.925, 8.664], [2.722, 1.229, 3.799], [4.541, 7.028, 2.277], [9.035, 6.357, 3.604], [6.261, 9.173, 1.598], [10.101, 1.35, 6.357], [4.105, 3.805, 7.061], [2.986, 5.825, 8.897], [8.823, 0.512, 9.231], [9.604, 9.377, 6.527], [7.001, 3.227, 7.014], [8.421, 0.998, 4.286], [10.018, 3.605, 4.461], [0.459, 7.306, 1.019], [2.374, 6.575, 3.485], [10.629, 2.198, 10.344], [4.631, 7.866, 7.808], [3.559, 3.2, 10.401], [6.36, 7.629, 4.381], [3.387, 1.019, 6.964], [6.308, 5.907, 7.067], [2.945, 6.572, 6.2], [9.236, 8.337, 8.914], [1.433, 4.132, 5.457], [8.779, 7.538, 0.943], [5.431, 6.9, 10.227], [7.014, 8.584, 6.786], [3.045, 8.305, 10.71], [1.746, 0.499, 0.949], [3.968, 8.719, 5.067], [5.74, 10.589, 3.926], [0.675, 0.548, 8.347], [7.391, 3.881, 4.462], [5.28, 1.375, 9.482], [0.085, 7.276, 5.31], [10.32, 4.962, 10.461], [7.248, 0.59, 7.165], [2.173, 3.761, 2.66], [1.101, 8.743, 3.028], [7.48, 2.017, 0.329], [9.823, 10.02, 1.519], [5.107, 4.551, 1.273], [4.735, 5.449, 4.71], [10.155, 3.41, 1.909], [1.247, 10.128, 5.187], [3.407, 9.504, 2.279], [7.84, 4.561, 1.36], [8.952, 6.44, 6.679], [8.614, 3.286, 9.054], [2.813, 5.66, 0.88], [0.698, 7.758, 9.277]], "Sc": [[7.223, 1.84, 8.785], [10.508, 5.219, 5.677], [8.242, 7.781, 5.182], [0.993, 2.834, 3.94], [8.53, 2.504, 5.649], [10.015, 8.163, 2.427], [3.648, 2.399, 8.422], [10.604, 2.406, 8.213]]}}, "run_times": ["melt and quench on the learned potential PET-MAD-S 1.6 (with VASP's single points, to correct its pressure), 6 runs (98 atoms): 6,545 to 7,815 s each on 4 vCPUs (AMD EPYC).", "r²SCAN+rVV10 relaxation in VASP, 6 runs (98 atoms): 309 to 1,352 s each on 16 vCPUs (AMD EPYC, Intel Xeon).", "r²SCAN response to a field in VASP, 4 runs (98 atoms): 1,464 to 2,791 s each on 16 vCPUs (AMD EPYC, Intel Xeon).", "r²SCAN+rVV10 force constants in VASP, 4 runs (98 atoms): 850 to 1,787 s each on 16 vCPUs (AMD EPYC, Intel Xeon).", "r²SCAN+rVV10 elastic constants in VASP, 6 runs (98 atoms): 1,270 to 3,074 s each on 16 vCPUs (AMD EPYC).", "HSE06 levels in VASP, 4 runs (98 atoms): 369 to 495 s each on 16 vCPUs (AMD EPYC).", "r²SCAN optical spectrum in VASP, 4 runs (98 atoms): 1,019 to 1,870 s each on 16 vCPUs (AMD EPYC)."]}